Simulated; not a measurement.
{"formula": "C14H14Mn2N2O16P2", "space_group": "P-1", "property": "altermagnetism and spin splitting", "method": {"name": "r²SCAN+rVV10", "program": "dft", "known_error": "Its classing of a given order agreed with a second analysis for all 137 antiferromagnets in our tests, so it is as sure as the calculated order and structure."}, "notes": ["The remaining notes are on the crystal's structure and ground state.", "Without a U, the gap in r²SCAN+rVV10 of a compound with moments on an open d shell can be several times too narrow.", "r²SCAN+rVV10 can choose the wrong magnetic order, or give one to a crystal that really has none."], "values": {"is_altermagnet": false, "largest_spin_moment_within_a_sphere_μB": 4.2}, "structure": {"cell": {"a": 5.988, "b": 6.634, "c": 12.915, "alpha": 92.47, "beta": 95.69, "gamma": 106.72}, "sites": [["N", "2i", 0.0303, 0.2708, 0.4119], ["H", "2i", 0.0036, 0.8144, 0.206], ["H", "2i", 0.1242, 0.8151, 0.7393], ["H", "2i", 0.1753, 0.3502, 0.5664], ["H", "2i", 0.1941, 0.3562, 0.3862], ["H", "2i", 0.1939, 0.8331, 0.3649], ["H", "2i", 0.3883, 0.0764, 0.9177], ["H", "2i", 0.5069, 0.0124, 0.6847], ["Mn", "2i", 0.2211, 0.4046, 0.0377], ["C", "2i", 0.0173, 0.268, 0.515], ["C", "2i", 0.1534, 0.8272, 0.6581], ["C", "2i", 0.1905, 0.8362, 0.4483], ["C", "2i", 0.3643, 0.936, 0.6252], ["C", "2i", 0.3651, 0.4387, 0.7997], ["C", "2i", 0.3876, 0.9423, 0.5186], ["C", "2i", 0.4151, 0.4797, 0.2584], ["P", "2i", 0.2522, 0.9187, 0.0898], ["O", "2i", 0.129, 0.9468, 0.1877], ["O", "2i", 0.1362, 0.703, 0.0316], ["O", "2i", 0.1752, 0.3451, 0.7472], ["O", "2i", 0.2204, 0.4214, 0.2022], ["O", "2i", 0.261, 0.0977, 0.0198], ["O", "2i", 0.4014, 0.4729, 0.8982], ["O", "2i", 0.4443, 0.479, 0.3557], ["O", "2i", 0.4911, 0.0673, 0.8618]], "relaxed_in": "r²SCAN+rVV10", "starting_structure": "a measured one from the Crystallography Open Database"}, "ground_state": {"method": "r²SCAN+rVV10", "program": "dft", "energy_above_hull_meV_per_atom": 143, "magnetic_order": "antiferromagnetic"}, "notes_on_the_results": {"notes": ["In the calculated order, spins are parallel out to 3.33 Å, and opposed in all of the Mn–Mn pairs at 3.47 Å. The real crystal's pattern can be another.", "It isn't an altermagnet, since a translation takes one spin's atoms to the other's, which makes the two spins' bands the same at every k-point. None of the orders that were searched is one."]}}